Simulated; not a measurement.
{"formula": "LiMoSiO4", "space_group": "Cmcm", "property": "effective masses", "method": {"name": "r²SCAN+U without spin–orbit coupling or phonons, as the bare bands' conductivity masses, averaged over each edge's carriers at 300 K", "program": "The DFT code and BoltzTraP2 26.3.1"}, "notes": ["A carrier's mass is the harmonic mean over directions.", "The distance to the next band is the least at one k-point, among the states within 0.1 eV of the edge.", "The masses are averaged over magnetic domains.", "The moments are held in their order, which a real crystal may have lost at 300 K. Another order, even of nearly the same energy, can halve or double a heavy mass.", "These masses can depend strongly on the U, and with the same U two codes differed by a quarter in one of our tests. Real carriers in such a crystal may hop as small polarons, which are left out.", "The remaining notes are on the crystal's structure and ground state.", "The gap in r²SCAN+U may be too narrow, but a U on Mo or W can also open a gap in a crystal that is really a metal.", "r²SCAN+U can choose the wrong magnetic order, or give one to a crystal that really has none."], "caution": "Some of these results are doubtful; see the notes after them.", "values": {"electron_mass_mₑ": 1.3, "electron_masses_by_direction_mₑ": {"along c": 0.77, "along a": 1.9, "along b": 2.4}, "electron_density_of_states_mass_mₑ": 1.5, "effective_density_of_conduction_states_at_300_K_per_cm3": 4.8e+19, "distance_to_the_next_conduction_band_of_its_spin_eV": 0.0, "hole_mass_mₑ": 3.7, "hole_masses_by_direction_mₑ": {"along b": 2.6, "along a": 3.8, "along c": 6.4}, "hole_density_of_states_mass_mₑ": 3.7, "effective_density_of_valence_states_at_300_K_per_cm3": 1.8e+20, "distance_to_the_next_valence_band_of_its_spin_eV": 0.02}, "structure": {"cell": {"a": 5.612, "b": 8.491, "c": 6.161}, "sites": [["Li", "4c", 0, 0.3372, 0.25], ["Mo", "4a", 0, 0, 0], ["Si", "4c", 0, 0.6502, 0.25], ["O", "8f", 0, 0.2464, 0.5326], ["O", "8g", 0.2309, 0.5258, 0.25]], "relaxed_in": "r²SCAN+U (U = 2.7 eV on Mo)", "starting_structure": "a calculated one from the Alexandria database"}, "ground_state": {"method": "r²SCAN+U", "program": "dft", "energy_above_hull_meV_per_atom": 0, "magnetic_order": "antiferromagnetic"}, "notes_on_the_results": {"notes": ["HSE06 puts a band edge in another valley, so the masses may differ from these.", "The magnetic cell is twice as large as the crystal's primitive cell. That folds the bands, so the next band can be the same one, brought from another wavevector.", "The remaining notes are on the crystal's structure and ground state.", "A U works against bonds between atoms of Mo or W, and favours moments in their place. In this crystal, atoms of Mo or W have moments, and their polyhedra share edges or faces. Not all such neighbours really bond. But if these do, their moments, their couplings and the gap may be false, and a form with shorter bonds may be more stable. An oxide may also seem much more stable than it is: of 36 with such moments, the U lowered the energy above the hull in 28, and by over 100 meV per atom in 11."], "on_the_method": {"known_error": "We have no test on magnets or on bands as narrow as its holes', whose masses depend strongly on the functional and the U, and whose real carriers often hop as small polarons."}}, "run_times": {"this_property": ["r²SCAN+U single point with band energies, 5 runs (28 atoms, 140 k-points, spin-polarised): from 33 s (bands at 64 k-points) to 91 s (bands at 289 k-points) on 16 vCPUs (Intel Xeon), summing to 5.3 min.", "BoltzTraP2, band interpolation and Boltzmann transport (28 atoms, 16 bands, 571 irreducible k-points): 8 s on 4 vCPUs (Intel Xeon).", "Together these used 86 vCPU-minutes."]}}